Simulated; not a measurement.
{"formula": "NbNiIn", "space_group": "F-43m", "property": "Bader charges", "method": {"name": "r²SCAN, with Bader's analysis of the density", "program": "our DFT code", "known_error": "In our tests on over 100 crystals, our DFT code's and VASP's mean charges of an element differed by 0.01 e in the median, and by about 0.3 e at most, in perchlorates, where our DFT code's match a calculation with all the electrons."}, "notes": ["A Bader charge is not an oxidation state: in a salt it's usually smaller, and in an alloy it also counts how the atoms share the space.", "Our own script averages the atoms' charges, and gives any maximum of the density on a bond between two like atoms of a non-metal or metalloid to those atoms.", "The remaining notes are on the crystal's structure and ground state.", "In an intermetallic compound, boride, carbide or silicide of a transition metal, the gap in r²SCAN can be too wide as well as too narrow."], "values": {"mean_charges_e": {"Nb": 1.14, "Ni": -1.09, "In": -0.05}, "mean_basin_volumes_Å3": {"Nb": 16.3, "Ni": 16.4, "In": 20.2}}, "structure": {"cell": {"a": 5.959}, "sites": [["Nb", "4a", 0, 0, 0], ["Ni", "4c", 0.25, 0.25, 0.25], ["In", "4b", 0.5, 0.5, 0.5]], "relaxed_in": "r²SCAN", "starting_structure": "a calculated one from the Alexandria database"}, "ground_state": {"method": "r²SCAN", "program": "our DFT code", "energy_above_hull_meV_per_atom": 52, "magnetic_order": "none"}, "run_times": {"this_property": ["Our DFT code, r²SCAN single point with Bader charges (3 atoms, 9×9×9 k-mesh): 8 s on 4 vCPUs (AMD EPYC)."]}}